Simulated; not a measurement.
{"formula": "Mn2Ge3O8", "space_group": "C2/m", "property": "Bader charges", "method": {"name": "r²SCAN+U (U = 1.7 eV on Mn), with Bader's analysis of the density", "program": "our DFT code", "known_error": "In our tests on over 100 crystals, our DFT code's and VASP's mean charges of an element differed by 0.01 e in the median, and by about 0.3 e at most, in perchlorates, where our DFT code's match a calculation with all the electrons."}, "notes": ["A Bader charge is not an oxidation state: in a salt it's usually smaller, and in an alloy it also counts how the atoms share the space.", "Our own script averages the atoms' charges, and gives any maximum of the density on a bond between two like atoms of a non-metal or metalloid to those atoms.", "The remaining notes are on the crystal's structure and ground state.", "In our tests on oxides of divalent Mn or Ni, the gap in r²SCAN with a U was mostly too narrow, by up to 1.8 eV.", "r²SCAN+U can choose the wrong magnetic order, or give one to a crystal that really has none."], "values": {"mean_charges_e": {"Mn": 1.58, "Ge": 2.51, "O": -1.34}, "mean_basin_volumes_Å3": {"Mn": 11.0, "Ge": 6.1, "O": 12.4}}, "structure": {"cell": {"a": 10.498, "b": 5.771, "c": 4.881, "beta": 109.36}, "sites": [["Mn", "4i", 0.2809, 0, 0.8461], ["Ge", "2a", 0, 0, 0], ["Ge", "4h", 0, 0.2629, 0.5], ["O", "4i", 0.1007, 0, 0.4046], ["O", "4i", 0.3935, 0, 0.5618], ["O", "8j", 0.1067, 0.2236, 0.8926]], "relaxed_in": "r²SCAN+U (U = 1.7 eV on Mn)", "starting_structure": "a calculated one from the Alexandria database"}, "ground_state": {"method": "r²SCAN+U", "program": "our DFT code", "energy_above_hull_meV_per_atom": 4, "magnetic_order": "antiferromagnetic"}, "run_times": {"this_property": ["Our DFT code, r²SCAN+U single point with Bader charges (26 atoms, 160 k-points, spin-polarised): 44 s on 16 vCPUs (AMD EPYC)."]}}